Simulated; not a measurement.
{"formula": "CrNi2Si3", "space_group": "Pmc2_1", "property": "electric field gradients and quadrupole couplings", "method": {"name": "r²SCAN", "program": "our DFT code", "known_error": "In our tests on 74 crystals, 83 quadrupole couplings of various elements lay typically 10% from the measured ones, and within 25% four times in five, though small ones can be far off."}, "notes": ["The gradients are for atoms at rest. Vzz is the tensor's principal value of largest size. A coupling is the size of eQVzz/h, for the isotope's tabulated quadrupole moment Q (Stone, IAEA, INDC(NDS)-0833, 2021). A site's number counts its element's sites in the structure's order.", "The remaining notes are on the crystal's structure and ground state.", "r²SCAN puts the magnetic metals Cr, Fe and Co too low in energy beside many of their compounds, so one that has been made can seem unstable, most of all where that element is among its competing phases."], "caution": "Some of these results are doubtful; see the notes after them.", "values": {"sites": {"Cr": {"Vzz_1e21_V_per_m2": -1.7, "asymmetry": 0.26, "Vzz_axis": "along b", "isotope": "53Cr", "quadrupole_coupling_size_MHz": 6.18, "highest_NQR_line_MHz": 3.13}, "Ni1": {"Vzz_1e21_V_per_m2": 1.46, "asymmetry": 0.19, "isotope": "61Ni", "quadrupole_coupling_size_MHz": 5.73, "highest_NQR_line_MHz": 2.88}, "Ni2": {"Vzz_1e21_V_per_m2": 1.09, "asymmetry": 0.17, "isotope": "61Ni", "quadrupole_coupling_size_MHz": 4.28, "highest_NQR_line_MHz": 2.15}, "Si1": {"Vzz_1e21_V_per_m2": -1.91, "asymmetry": 0.5}, "Si2": {"Vzz_1e21_V_per_m2": -5.13, "asymmetry": 0.6}, "Si3": {"Vzz_1e21_V_per_m2": 2.62, "asymmetry": 0.62}}}, "structure": {"cell": {"a": 3.33, "b": 8.426, "c": 5.096}, "sites": [["Cr", "2a", 0, 0.1041, 0], ["Ni", "2a", 0, 0.2145, 0.4982], ["Ni", "2b", 0.5, 0.4603, 0.5192], ["Si", "2a", 0, 0.3824, 0.8387], ["Si", "2b", 0.5, 0.0684, 0.6731], ["Si", "2b", 0.5, 0.2776, 0.1891]], "relaxed_in": "r²SCAN", "starting_structure": "a guess, made by putting other elements into a known structure and scaling its cell"}, "ground_state": {"method": "r²SCAN", "program": "our DFT code", "energy_above_hull_meV_per_atom": 58, "magnetic_order": "none"}, "notes_on_the_results": {"notes": ["By Löwdin's projections, Cr's d orbitals hold 5.58 electrons, and dxy + dx²−y² − (dxz + dyz)/2 − dz² is 0.00, with z along the axis of Vzz. These counts move charge from anions to cations, so they compare only between sites with like neighbours, and to about 0.03 electron. A positive imbalance makes Vzz more positive, but uneven p orbitals, which aren't counted, often outweigh it.", "The gradient at Ni1 and Ni2 is less sure than the known error says. In our repeats of gradients over 0.3 × 10²¹ V/m² that passed our other checks, our DFT code's and VASP's sizes differed by over a quarter at 17 of 48 sites of Ni and 12 of 44 of Ir, against 4% of all others.", "At Ni1, Ni2, Si1, Si2 and Si3, a coarser mesh of k-points may change the gradient by up to a quarter, or by 0.04 × 10²¹ V/m² where it is small."]}, "run_times": {"this_property": ["Our DFT code, r²SCAN single point with electric field gradients (12 atoms, 1,260 k-points): 31 s on 16 vCPUs (AMD EPYC).", "Our DFT code, r²SCAN single point with electric field gradients (12 atoms, 616 k-points): 49 s on 4 vCPUs (AMD EPYC).", "Our DFT code, r²SCAN single point (12 atoms, 616 k-points): 63 s on 4 vCPUs (AMD EPYC).", "Together these used 16 vCPU-minutes."]}}